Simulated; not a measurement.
{"formula": "VPd4Au", "space_group": "Pmmm", "property": "relaxed structure and formation energy", "method": {"name": "r²SCAN", "program": "dft", "known_error": "On magnetic metals in our tests, it missed measured formation enthalpies by 0.08 eV per atom and volumes by 2% on average. Its competing phases and elements may have used any of our builds. Put on one zero, their energies agreed within 0.13 meV per atom in nine of ten, but about one magnetic run in fifty ended in another state."}, "notes": ["A learned potential took the relaxation's first steps, and DFT finished it. No distortion of lower symmetry was looked for, except any that an order of spins or orbitals brings, so the crystal may be unstable against one.", "The values with spin–orbit coupling rest on a further run, with no atom moved and the spins started along c. All the others leave it out.", "The hull is built from a list of measured and predicted phases of these elements, in the same method. Most of those were relaxed by a learned potential and then loosely by DFT, which in a few left the potential's cell as it was.", "In our tests the cohesive energies of 22 transition metals missed by 0.4 eV per atom on average, and a compound carries its elements' errors in proportion.", "The states at the Fermi level are averaged over about 0.1 eV.", "A label such as Pd1 counts that element's sites, in the structure's order.", "The formation energy is relative to bcc V, fcc Pd (ferromagnetic in r²SCAN, unlike the real metal; the moments lower that metal by about 10 meV per Pd atom) and fcc Au.", "Our list of phases has no other structure of this formula, so none was compared.", "r²SCAN can give a metal moments that are too large, or that the real one lacks, and can choose the wrong order."], "structure": {"cell": {"a": 2.788, "b": 3.911, "c": 8.299}, "sites": [["V", "1a", 0, 0, 0], ["Pd", "2q", 0, 0, 0.3215], ["Pd", "2t", 0.5, 0.5, 0.1584], ["Au", "1h", 0.5, 0.5, 0.5]], "relaxed_in": "r²SCAN", "before_relaxation": {"source": "a calculated one from the Alexandria database", "space_group": "Pmmm", "cell": {"a": 2.789, "b": 3.94, "c": 8.386}, "sites": [["V", "1a", 0, 0, 0], ["Pd", "2q", 0, 0, 0.3196], ["Pd", "2t", 0.5, 0.5, 0.1571], ["Au", "1h", 0.5, 0.5, 0.5]]}}, "values": {"formation_energy_eV_per_atom": -0.212, "energy_above_hull_meV_per_atom": 15, "cohesive_energy_eV_per_atom": 4.29, "band_gap_eV": 0.0, "states_at_fermi_level_per_eV_per_atom": 0.59, "unenhanced_sommerfeld_coefficient_mJ_per_K2_per_mol_of_atoms": 1.4, "density_g_per_cm3": 12.36, "volume_Å3_per_atom": 15.09, "magnetic_order": "antiferromagnetic", "kind_of_order_is_decided_in_this_method": true, "net_moment_μB_per_formula_unit": 0.0, "formation_energy_with_spin_orbit_eV_per_atom": -0.216, "band_gap_with_spin_orbit_eV": 0.0, "states_at_fermi_level_with_spin_orbit_per_eV_per_atom": 0.6, "dimensions_of_bonding": 3, "is_polar": false, "nearest_neighbours_Å": {"Pd–Pd": 2.63, "V–Pd": 2.67, "Au–Au": 2.79}, "neighbours": {"V": "10 Pd (2 at 2.67 and 8 at 2.74 Å) and 2 V at 2.79 Å [cuboctahedron]", "Pd1": "1 V at 2.67 Å, 7 Pd (4 at 2.76, 2 at 2.79 and 1 at 2.96 Å) and 4 Au at 2.82 Å [cuboctahedron]", "Pd2": "7 Pd (1 at 2.63, 4 at 2.76 and 2 at 2.79 Å), 4 V at 2.74 Å and 1 Au at 2.84 Å [cuboctahedron]", "Au": "2 Au at 2.79 Å and 10 Pd (8 at 2.82 and 2 at 2.84 Å) [cuboctahedron]"}, "lowest_mixture_of_other_formulas": [{"formula": "VPd3", "space_group": "I4/mmm", "share_of_atoms": 0.444, "formation_energy_eV_per_atom": -0.278, "structure_is_from": "the Materials Project"}, {"formula": "VPd6Au5", "space_group": "Immm", "share_of_atoms": 0.333, "formation_energy_eV_per_atom": -0.175, "structure_is_by_analogy": true}, {"formula": "VPd6Au", "space_group": "P4/mmm", "share_of_atoms": 0.222, "formation_energy_eV_per_atom": -0.204, "structure_is_from": "Alexandria"}], "energy_above_that_mixture_meV_per_atom": 15}, "run_times": {"relaxation_and_ground_state": ["The learned potential PET-OMat, first guess at the structure, which DFT may not use (6 atoms): 7 s on 4 vCPUs (Intel Xeon).", "r²SCAN single point, 5 runs (6 atoms): from 7 s (480 k-points, light settings) to 23 s (936 k-points, spin-polarised) on 4 vCPUs (AMD EPYC), summing to 61 s.", "r²SCAN single point, 11 runs (spin-polarised): from 8 s (12 atoms, 240 k-points, light settings) to 33 s (24 atoms, 120 k-points, light settings) on 16 vCPUs (AMD EPYC), summing to 3.0 min.", "r²SCAN relaxation, 4 runs (spin-polarised, 5 steps): from 14 s (6 atoms, 420 k-points) to 22 s (12 atoms, 210 k-points) on 16 vCPUs (AMD EPYC), summing to 71 s.", "r²SCAN single point with band energies (12 atoms, 768 k-points, bands at 200 k-points, spin-polarised): 55 s on 16 vCPUs (Intel Xeon).", "r²SCAN single point with density of states (12 atoms, 108 k-points, 864-point k-mesh for the density of states, spin-polarised): 33 s on 16 vCPUs (AMD EPYC).", "r²SCAN+SOC single point with density of states (12 atoms, 108 k-points, 864-point k-mesh for the density of states): 67 s on 16 vCPUs (AMD EPYC).", "Together these used 1.9 vCPU-hours."]}}